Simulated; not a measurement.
{"formula": "La3Ag2Zn3", "space_group": "Cmcm", "property": "plasma frequency and Fermi velocity", "method": {"name": "r²SCAN", "program": "The DFT code and BoltzTraP2 26.3.1", "known_error": "In our tests on 28 metals, its plasma frequencies missed the measured ones by 13% in the median and were mostly too high, most of all in the magnets Fe and FeSn, at 1.7 and 2.6 times the measured."}, "notes": ["BoltzTraP2 interpolated the bands from 652 irreducible k-points. The sums over the Fermi surface are at 300 K, without spin–orbit coupling. The plasma frequency is Drude's, unscreened. All electrons are taken to have one mean free path λ, which isn't calculated. Correlations that make electrons heavier are left out."], "values": {"plasma_frequency_eV": 2.52, "rms_fermi_velocity_1e5_m_per_s": 2.43, "resistivity_times_mean_free_path_1e-16_ohm_m2": 21.1, "lowest_plasma_frequency_eV": 2.35, "highest_plasma_frequency_eV": 2.78, "resistivity_times_mean_free_path_along_best_axis_1e-16_ohm_m2": 18.7, "resistivity_times_mean_free_path_along_worst_axis_1e-16_ohm_m2": 22.8}, "structure": {"cell": {"a": 4.73, "b": 10.671, "c": 15.517}, "sites": [["La", "4c", 0, 0.1175, 0.25], ["La", "8f", 0, 0.3975, 0.1032], ["Ag", "8f", 0, 0.3043, 0.6], ["Zn", "4c", 0, 0.8267, 0.25], ["Zn", "8f", 0, 0.1059, 0.0404]], "relaxed_in": "r²SCAN", "starting_structure": "a calculated one from the Alexandria database"}, "ground_state": {"method": "r²SCAN", "program": "dft", "energy_above_hull_meV_per_atom": 25, "magnetic_order": "none"}, "notes_on_the_results": {"notes": ["The plasma frequency is 2.78 eV along a, 2.40 along b and 2.35 along c, with a root mean square of 2.52. On their own k-mesh, these sums have 1.01 states per eV and atom at the Fermi level.", "The resistivity times λ is 18.7 × 10⁻¹⁶ Ω m² along a, 22.3 along c and 22.8 along b, with a harmonic mean of 21.1."]}, "run_times": {"this_property": ["r²SCAN single point with band energies, 7 runs (16 atoms, 120 k-points): from 19 s (bands at 50 k-points) to 1.7 min (bands at 320 k-points) on 16 vCPUs (AMD EPYC), summing to 7.6 min.", "BoltzTraP2, band interpolation and Boltzmann transport, 4 runs (16 atoms, 11 bands): from 2 s (50 irreducible k-points) to 4 s (652 irreducible k-points) on 4 vCPUs (Intel Xeon), summing to 12 s.", "Together these used 2.0 vCPU-hours."]}}